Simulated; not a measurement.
{"case": "Pt in place of Ti at the interface of TiC(111) on 4H-SiC(0001)", "method": "The results below are calculated by density functional theory, and not measured. Each follows the name of its functional. The learned potential PET-MAD relaxed 35 starting structures. From its lowest and displacements of the best, r²SCAN in our DFT code (PAW, 500 eV, Gaussian smearing of 0.1 eV) relaxed 7 to 0.02 eV/Å on a shifted 4×4 k-mesh, and gave the listed sites' values on 8×8. The slab has a dipole correction. Its two ends are held, at the distance that PET-MAD's relaxation or else the clean cell gave, unless r²SCAN's stress across it was over 0.3 GPa and so reset that. HSE06, also in our DFT code, ran on the whole cell at r²SCAN's structures. Its value is its difference from r²SCAN on 5×5, added to r²SCAN's. Taking that on 4×4 instead moves the energies and shifts that are given by up to 0.02 eV. For 2 of HSE06's sites our DFT code warned that a state with a gap or unpaired electrons might lie lower, which wasn't pursued. Band edges are the bulk crystal's in the same functional, placed in the cell by the potential at its atoms. For the lower density, only each region's lowest site, and any undistorted rival of a distorted one, were relaxed again by r²SCAN in a wider cell, with spin where they had it and values on 3×3. The meshes leave a change of under about 0.03 eV between the densities unresolved. A site has spin only where a moment is given. Nothing has spin–orbit coupling.", "check_against_measurements": "Too few measurements were found to check this method on compounds: r²SCAN missed 5 measured shifts of the barrier, all but one by hydrogen at an unknown density, by 0.06 eV (root mean square), against 0.14 eV for guessing no change. At contacts on Si and Ge the same method failed its checks of both segregation energies and shifts. No measurement tested a segregation or partition energy at a contact on a compound, which site is lowest, the barriers themselves, or any value in HSE06 or at the lower density.", "numerical_checks": "In 24 cases at contacts, r²SCAN single points in VASP came within 0.08 eV of our DFT code's for one segregation energy each and any shift, and a finer k-mesh moved those by up to 0.04 eV. A longer search found no lower site for that energy but for a form of Se in Si that only a dense sheet can take. A slab thinner by a fifth moved four dopants' energies at one contact by up to 0.07 eV from the semiconductor's interior and 0.13 eV from the metal's.", "limits": "This is one ordered interface at 0 K, with one dopant atom in each cell. It has no steps, dislocations, vacancies, clusters or second phases, which can dominate a real sample, and nothing tests whether so much of the dopant would dissolve.", "interface": "Calculated figures here are r²SCAN's, unless another method is named. TiC (rock salt, space group Fm-3m, with a = 4.33 Å before straining) is laid with its (111) face on 4H-SiC(0001), and its [−1 0 1] direction along the semiconductor's [1 1 −2 0]. The semiconductor has r²SCAN's own lattice, and the contact is strained to fit it, by +0.6% both along that direction and across it. That leaves it under a mean tension of 2.2 GPa, which a relaxed film lacks. That stress lowers a dopant's energy inside the contact by about 0.07 eV for each 5 Å³ that it adds, and does the opposite for one that shrinks the crystal. This orientation was picked because it fits a small cell, and needn't be the one in which a real film grows. The 4H-SiC ends in a plane of 4 Si. The next plane has 4 Ti, and the one over it 4 C. The bonds from the semiconductor to the contact, up to 1.2 times the sum of the covalent radii, are 12 Si–Ti of 2.71 Å and 4 C–Ti of 2.68 Å. The slab has 23 Å of the semiconductor under 16 Å of the contact. The contact's far face is held on the strained crystal's sites, and is bare. Hydrogen closes every bond of the semiconductor's far face. A thick or doped crystal would screen the semiconductor's polarisation, but this slab doesn't, so an electron's energy falls by 0.025 eV for each Å of depth. The learned potential PET-MAD searched over where the contact begins and how the two lie, and r²SCAN relaxed 3 of its lowest structures. The lowest of those was taken, with chemical potentials in the middle of their range. Short anneals with that potential then found no lower arrangement of the same atoms. The search may have missed a lower structure, and kept only abrupt ones, so any mixing or further reaction of the two crystals is left out. The structure wasn't compared with a measured one.", "definitions": "The segregation energy is that of the cell with Pt on the lowest site found at the interface, less that with it on the lowest found in one side's interior, both in place of Ti. It is negative where the dopant prefers the interface, which reaches from about 2.6 Å under the boundary to 4.1 Å over it. The boundary is the height at which 4H-SiC, below, meets TiC. The energies in sites count from that lowest site at the interface. Every cell is neutral and has one dopant, so in an interior too the dopants form a sheet. Its carriers can pass to the other side, 1 to 2 nm away, so that reference isn't a bulk crystal's at a set Fermi level. The shift is the doped cell's barrier for electrons less the clean cell's, from the electrostatic potential at the deep atoms of each side, so that it includes any band bending in the first 1 to 2 nm. The barrier for holes changes by as much the other way. A barrier lies between the Fermi level and a band edge of bulk 4H-SiC, and is negative where the Fermi level is in that band. Pt was also tried in place of Si, with DFT only where the potential put that near the lowest. Sites that replace different atoms are compared at the chemical potentials that the crystals SiC and TiC set. It wasn't tried in place of C or as an interstitial, where it may lie lower.", "warnings": ["Some of these results are doubtful; see the notes after them."], "dopant_density_in_1e14_per_cm2": 3.05, "segregation_energy_eV": {"from the interior of TiC": {"r2SCAN": -2.07, "HSE06": -2.08}}, "electron_barrier_shift_eV": {"r2SCAN": -0.38, "HSE06": -0.47}, "lowest_site_at_the_interface": {"relaxed_in": "r2SCAN", "place": "the first atomic layer of TiC", "sort": "in place of Ti", "height_over_the_boundary_A": 1.0, "neighbours": "3 C at 2.17 Å, 3 Si at 2.68 Å and 9 Ti at 3.05 to 3.08 Å", "replaces_atom": 61}, "barriers_eV": {"r2SCAN": {"clean": {"for electrons": 1.07, "for holes": 1.53}, "doped": {"for electrons": 0.69, "for holes": 1.91}}, "HSE06": {"clean": {"for electrons": 1.27, "for holes": 1.87}, "doped": {"for electrons": 0.8, "for holes": 2.34}}}, "at_a_lower_density_in_r2SCAN": {"dopant_density_in_1e14_per_cm2": 0.76, "segregation_energy_eV": {"from the interior of TiC": -2.71}, "electron_barrier_shift_eV": -0.04, "neighbours_at_the_interface": "3 C at 2.17 Å, 3 Si at 2.68 to 2.69 Å and 9 Ti at 3.02 to 3.07 Å"}, "sites": [{"relaxed_in": "r2SCAN", "place": "the first atomic layer of TiC", "sort": "in place of Ti", "height_over_the_boundary_A": 1.0, "neighbours": "3 C at 2.17 Å, 3 Si at 2.68 Å and 9 Ti at 3.05 to 3.08 Å", "replaces_atom": 61, "counts_as_the_interface": true, "energy_eV": {"r2SCAN": 0.0, "HSE06": 0.0}, "electron_barrier_shift_eV": {"r2SCAN": -0.38, "HSE06": -0.47}}, {"relaxed_in": "r2SCAN", "place": "the interior of TiC", "sort": "in place of Ti", "height_over_the_boundary_A": 8.4, "neighbours": "6 C at 2.19 to 2.20 Å and 12 Ti at 3.04 to 3.08 Å", "replaces_atom": 106, "counts_as_the_interface": false, "energy_eV": {"r2SCAN": 2.07, "HSE06": 2.08}}], "change_in_an_electrons_potential_energy": {"about": "In r²SCAN, with the dopant on that lowest site: the median over the other atoms in slices of 4 Å, against the deep atoms of 4H-SiC.", "height_over_the_boundary_A": [-24, -22, -18, -14, -10, -6, -2, 2, 6, 10, 14, 17], "eV": [0.0, 0.0, 0.0, 0.0, 0.0, 0.01, -0.13, 0.05, 0.27, 0.37, 0.4, 0.41]}, "structures": {"about": "Cartesian positions in Å, both relaxed in r²SCAN. The doped one has the lowest site at the interface, and began from PET-MAD's relaxed structure. Atoms count from 1.", "cell": [[6.1552, 0.0, 0.0], [-3.0776, 5.3306, 0.0], [0.0, 0.0, 55.4776]], "boundary_z": 31.88, "held_atoms": [1, 2, 9, 10, 17, 18, 25, 26, 33, 34, 35, 36, 118, 119, 125, 126, 132, 133, 139, 140], "clean": ["C -0.002 3.590 7.600", "Si 1.537 4.479 8.190", "C 1.535 4.480 10.076", "Si -0.004 0.038 10.712", "C -0.007 0.039 12.604", "Si 1.532 4.482 13.233", "C 1.530 4.483 15.118", "Si -0.009 3.595 15.754", "C 1.537 0.925 7.600", "Si 3.076 1.813 8.190", "C 3.074 1.815 10.076", "Si -1.543 2.703 10.712", "C -1.545 2.705 12.604", "Si 3.071 1.816 13.233", "C 3.069 1.817 15.118", "Si 1.530 0.929 15.754", "C 3.076 3.590 7.600", "Si -1.540 4.479 8.190", "C -1.543 4.480 10.076", "Si 3.073 0.038 10.712", "C 3.071 0.039 12.604", "Si -1.546 4.482 13.233", "C -1.548 4.483 15.118", "Si 3.068 3.595 15.754", "C 4.615 0.925 7.600", "Si -0.002 1.813 8.190", "C -0.004 1.815 10.076", "Si 1.535 2.703 10.712", "C 1.532 2.704 12.604", "Si -0.007 1.816 13.233", "C -0.009 1.817 15.118", "Si 4.607 0.929 15.754", "H -0.002 3.590 6.500", "H 1.537 0.925 6.500", "H 3.076 3.590 6.500", "H 4.615 0.925 6.500", "C -0.011 3.596 17.646", "Si 1.527 4.484 18.274", "C 1.525 4.486 20.159", "Si -0.014 0.044 20.794", "C -0.017 0.045 22.686", "Si 1.522 4.487 23.314", "C 1.520 4.489 25.199", "Si -0.019 3.600 25.834", "C -0.022 3.602 27.727", "Si 1.516 4.491 28.352", "C 1.513 4.492 30.229", "Si -0.026 0.050 30.871", "C 4.605 0.930 17.646", "Si -0.012 1.819 18.274", "C -0.014 1.820 20.159", "Si 1.524 2.709 20.794", "C 1.522 2.710 22.686", "Si -0.017 1.822 23.314", "C -0.019 1.823 25.199", "Si 4.597 0.935 25.834", "C 4.594 0.937 27.727", "Si -0.022 1.825 28.352", "C -0.026 1.827 30.229", "Si 1.513 2.716 30.870", "Ti 1.511 4.494 32.909", "C 3.049 3.606 34.034", "Ti 3.048 0.053 35.343", "C 1.510 4.494 36.546", "Ti 1.509 0.941 37.797", "Ti -0.028 1.828 32.909", "C 1.510 0.940 34.034", "Ti -1.568 2.718 35.343", "C -0.029 1.829 36.546", "Ti 3.048 3.606 37.797", "C 3.066 3.596 17.646", "Si -1.551 4.484 18.274", "C -1.553 4.486 20.159", "Si 3.063 0.044 20.794", "C 3.061 0.045 22.686", "Si -1.556 4.487 23.314", "C -1.558 4.489 25.199", "Si 3.058 3.600 25.834", "C 3.056 3.602 27.727", "Si -1.561 4.491 28.352", "C -1.564 4.492 30.229", "Si 3.052 0.051 30.871", "C 1.527 0.930 17.646", "Si 3.066 1.819 18.274", "C 3.064 1.820 20.159", "Si -1.553 2.709 20.794", "C -1.556 2.710 22.686", "Si 3.061 1.822 23.314", "C 3.058 1.823 25.199", "Si 1.519 0.935 25.834", "C 1.517 0.937 27.727", "Si 3.055 1.825 28.352", "C 3.052 1.827 30.229", "Si -1.565 2.716 30.870", "Ti -1.567 4.494 32.909", "C -0.029 3.606 34.034", "Ti -0.030 0.053 35.343", "C -1.568 4.494 36.546", "Ti 4.587 0.941 37.797", "Ti 3.050 1.828 32.909", "C 4.588 0.940 34.034", "Ti 1.509 2.718 35.343", "C 3.049 1.829 36.546", "Ti -0.030 3.606 37.797", "C 1.513 2.716 39.039", "Ti -1.564 4.492 40.267", "C 3.052 0.050 39.039", "Ti -0.025 1.827 40.267", "C -1.565 2.716 39.039", "Ti 1.514 4.492 40.267", "C -0.026 0.051 39.038", "Ti 3.053 1.827 40.267", "C -0.021 3.601 41.528", "Ti -0.016 0.044 42.747", "C -1.553 4.486 44.020", "Ti 4.611 0.927 45.234", "C -0.009 0.040 46.515", "Ti 3.076 1.813 47.732", "C 4.615 0.924 48.978", "C 1.518 0.936 41.528", "Ti -1.554 2.710 42.747", "C -0.014 1.820 44.020", "Ti 3.073 3.592 45.234", "C -1.547 2.706 46.515", "Ti 1.538 4.478 47.732", "C 3.077 3.590 48.978", "C 3.057 3.601 41.528", "Ti 3.062 0.044 42.747", "C 1.525 4.486 44.020", "Ti 1.534 0.927 45.234", "C 3.069 0.040 46.515", "Ti -0.001 1.813 47.732", "C 1.538 0.924 48.978", "C 4.596 0.936 41.528", "Ti 1.523 2.710 42.747", "C 3.064 1.820 44.020", "Ti -0.005 3.592 45.234", "C 1.530 2.706 46.515", "Ti -1.540 4.478 47.732", "C -0.001 3.590 48.978"], "doped": ["C -0.002 3.590 7.483", "Si 1.537 4.479 8.073", "C 1.537 4.479 9.958", "Si -0.002 0.037 10.594", "C -0.002 0.038 12.485", "Si 1.536 4.480 13.113", "C 1.536 4.481 14.998", "Si -0.003 3.593 15.633", "C 1.537 0.925 7.483", "Si 3.076 1.813 8.073", "C 3.076 1.814 9.958", "Si -1.541 2.703 10.594", "C -1.541 2.703 12.485", "Si 3.075 1.815 13.113", "C 3.075 1.816 14.998", "Si 1.536 0.927 15.633", "C 3.076 3.590 7.483", "Si -1.540 4.479 8.073", "C -1.541 4.479 9.958", "Si 3.076 0.037 10.594", "C 3.075 0.038 12.485", "Si -1.541 4.480 13.113", "C -1.542 4.481 14.998", "Si 3.075 3.593 15.633", "C 4.615 0.925 7.483", "Si -0.002 1.813 8.073", "C -0.002 1.814 9.958", "Si 1.537 2.703 10.593", "C 1.536 2.703 12.485", "Si -0.002 1.815 13.113", "C -0.003 1.816 14.998", "Si 4.614 0.927 15.633", "H -0.002 3.590 6.383", "H 1.537 0.925 6.383", "H 3.076 3.590 6.383", "H 4.615 0.925 6.383", "C -0.003 3.593 17.524", "Si 1.536 4.482 18.152", "C 1.535 4.483 20.036", "Si -0.004 0.041 20.672", "C -0.005 0.042 22.563", "Si 1.534 4.485 23.194", "C 1.533 4.486 25.084", "Si -0.014 3.593 25.707", "C -0.019 3.591 27.595", "Si 1.532 4.487 28.149", "C 1.531 4.489 29.962", "Si -0.067 0.014 30.765", "C 4.613 0.928 17.524", "Si -0.003 1.817 18.152", "C -0.004 1.818 20.037", "Si 1.535 2.707 20.671", "C 1.534 2.708 22.562", "Si -0.003 1.818 23.190", "C -0.002 1.819 25.074", "Si 4.611 0.942 25.707", "C 4.610 0.948 27.595", "Si -0.009 1.824 28.255", "C -0.008 1.824 30.165", "Si 1.531 2.779 30.765", "Pt 1.532 4.492 32.829", "C 3.111 3.580 33.999", "Ti 3.065 0.054 35.317", "C 1.527 4.495 36.503", "Ti 1.523 0.944 37.790", "Ti -0.002 1.824 32.877", "C 1.528 0.940 34.010", "Ti -1.553 2.721 35.318", "C -0.012 1.831 36.524", "Ti 3.060 3.610 37.789", "C 3.075 3.593 17.524", "Si -1.542 4.482 18.152", "C -1.542 4.483 20.037", "Si 3.074 0.041 20.671", "C 3.074 0.042 22.563", "Si -1.543 4.487 23.190", "C -1.544 4.490 25.074", "Si 3.081 3.593 25.707", "C 3.084 3.591 27.595", "Si -1.545 4.484 28.256", "C -1.547 4.489 30.166", "Si 3.128 0.014 30.766", "C 1.536 0.928 17.525", "Si 3.075 1.817 18.152", "C 3.074 1.818 20.038", "Si -1.543 2.706 20.673", "C -1.543 2.708 22.566", "Si 3.071 1.818 23.190", "C 3.069 1.819 25.074", "Si 1.533 0.932 25.723", "C 1.533 0.933 27.630", "Si 3.075 1.824 28.256", "C 3.071 1.824 30.166", "Si -1.546 2.713 30.794", "Ti -1.546 4.504 32.875", "C -0.053 3.581 34.001", "Ti -0.012 0.054 35.314", "C -1.550 4.495 36.525", "Ti 4.602 0.940 37.787", "Ti 3.061 1.821 32.875", "C 4.607 0.990 34.001", "Ti 1.527 2.720 35.314", "C 3.066 1.830 36.525", "Ti -0.012 3.610 37.787", "C 1.527 2.717 39.022", "Ti -1.553 4.491 40.263", "C 3.065 0.052 39.021", "Ti -0.016 1.830 40.264", "C -1.552 2.718 39.024", "Ti 1.525 4.494 40.270", "C -0.012 0.052 39.022", "Ti 3.066 1.830 40.263", "C -0.009 3.603 41.519", "Ti -0.007 0.047 42.745", "C -1.547 4.485 44.015", "Ti 4.614 0.926 45.234", "C -0.006 0.040 46.513", "Ti 3.076 1.813 47.732", "C 4.615 0.925 48.978", "C 1.528 0.937 41.521", "Ti -1.547 2.711 42.751", "C -0.009 1.822 44.013", "Ti 3.074 3.594 45.233", "C -1.545 2.705 46.515", "Ti 1.538 4.478 47.732", "C 3.077 3.590 48.978", "C 3.065 3.603 41.517", "Ti 3.068 0.047 42.745", "C 1.531 4.486 44.018", "Ti 1.537 0.928 45.237", "C 3.071 0.041 46.511", "Ti -0.001 1.813 47.732", "C 1.538 0.925 48.978", "C 4.606 0.936 41.519", "Ti 1.530 2.709 42.745", "C 3.071 1.821 44.015", "Ti -0.001 3.594 45.234", "C 1.532 2.705 46.513", "Ti -1.540 4.478 47.732", "C -0.001 3.590 48.978"]}, "notes_on_the_results": {"warnings": ["The clean cell has a built-in field, so its band edges are followed to the boundary, and in r²SCAN its barriers change by 0.02 eV for each Å by which that is placed differently.", "In r²SCAN the segregation energy from TiC changes by −0.64 eV at the lower density, so the main value isn't a lone dopant's."]}, "run_times": ["r²SCAN relaxation in our DFT code, 10 runs (140 atoms): 116 to 617 s each on 16 vCPUs (AMD EPYC).", "search of the dopant's sites with the learned potential PET-MAD (140 atoms): 194 s on 16 vCPUs (AMD EPYC).", "r²SCAN single point in our DFT code, 11 runs (2 to 140 atoms): 7 to 460 s each on 16 vCPUs (AMD EPYC).", "HSE06 single point in our DFT code, 6 runs (140 atoms): 254 to 474 s each on 32 vCPUs (AMD EPYC).", "r²SCAN relaxation in our DFT code, 3 runs (560 atoms): 192 to 708 s each on 32 vCPUs (AMD EPYC).", "r²SCAN single point in our DFT code, 3 runs (560 atoms): 202 to 882 s each on 32 vCPUs (AMD EPYC).", "r²SCAN band edges of a bulk crystal in our DFT code, 2 runs (8 atoms): 7 s each on 16 vCPUs (AMD EPYC).", "HSE06 band edges of a bulk crystal in our DFT code (8 atoms): 13 s on 16 vCPUs (AMD EPYC)."]}